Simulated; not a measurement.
{"formula": "AcH2I", "space_group": "P-3m1", "property": "effective masses", "method": {"name": "r²SCAN+rVV10 without spin–orbit coupling or phonons, as the bare bands' conductivity masses, averaged over each edge's carriers at 300 K", "program": "The DFT code and BoltzTraP2 26.3.1", "known_error": "In our tests against HSE06 with spin–orbit coupling, r²SCAN's mean masses were 8% off for the electrons of 12 semiconductors and 13% off for the holes of nine, which were mostly too light."}, "notes": ["A carrier's mass is the harmonic mean over directions.", "The distance to the next band is the least at one k-point, among the states within 0.1 eV of the edge.", "The remaining notes are on the crystal's structure and ground state.", "The gap in r²SCAN+rVV10 is typically 20 to 30% too narrow, by our tests."], "structure": {"cell": {"a": 4.272, "c": 11.628}, "sites": [["Ac", "2d", "1/3", "2/3", 0.154], ["H", "2c", 0, 0, 0.1353], ["H", "2d", "1/3", "2/3", 0.9367], ["I", "2d", "1/3", "2/3", 0.6485]], "relaxed_in": "r²SCAN+rVV10", "starting_structure": "a calculated one from the Alexandria database"}, "values": {"electron_mass_mₑ": 0.86, "electron_masses_by_direction_mₑ": {"in the ab plane": 0.88, "along c": 0.84}, "electron_density_of_states_mass_mₑ": 1.3, "effective_density_of_conduction_states_at_300_K_per_cm3": 3.8e+19, "conduction_bottom_at": "K", "distance_to_the_next_conduction_band_eV": 1.52, "hole_mass_mₑ": 1.7, "hole_masses_by_direction_mₑ": {"in the ab plane": 1.1, "along c": 28}, "hole_density_of_states_mass_mₑ": 2.5, "effective_density_of_valence_states_at_300_K_per_cm3": 1e+20, "valence_top_at": "Γ", "distance_to_the_next_valence_band_eV": 0.33}, "ground_state": {"method": "r²SCAN+rVV10", "program": "dft", "energy_above_hull_meV_per_atom": 0, "magnetic_order": "none"}, "run_times": {"this_property": ["r²SCAN+rVV10 single point with band energies (8 atoms, 54 k-points, bands at 50 k-points): 19 s on 4 vCPUs (AMD EPYC).", "r²SCAN+rVV10 single point with band energies, 4 runs (8 atoms, 54 k-points): from 11 s (bands at 166 k-points) to 13 s (bands at 320 k-points) on 16 vCPUs (AMD EPYC), summing to 48 s.", "BoltzTraP2, band interpolation and Boltzmann transport (8 atoms, 5 bands, 361 irreducible k-points): 5 s on 4 vCPUs (Intel Xeon).", "Together these used 14 vCPU-minutes."]}}